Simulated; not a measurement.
{"formula": "Y11Sn10", "space_group": "I4/mmm", "property": "electric field gradients and quadrupole couplings", "method": {"name": "r²SCAN", "program": "dft", "known_error": "In our tests on 74 crystals, 83 quadrupole couplings of various elements lay typically 10% from the measured ones, and within 25% four times in five, though small ones can be far off."}, "notes": ["The gradients are for atoms at rest. Vzz is the tensor's principal value of largest size. A site's number counts its element's sites in the structure's order.", "Spin–orbit coupling is left out, which can move the gradients at and beside Sn. In our tests it moved some heavy elements' by next to nothing, and Bi's in Bi₂Se₃ by over half."], "caution": "Some of these results are doubtful; see the notes after them.", "values": {"sites": {"Y1": {"Vzz_1e21_V_per_m2": 1.35, "asymmetry": 0.0}, "Y2": {"Vzz_1e21_V_per_m2": -9.52, "asymmetry": 0.36}, "Y3": {"Vzz_1e21_V_per_m2": -4.58, "asymmetry": 0.68}, "Y4": {"Vzz_1e21_V_per_m2": 3.47, "asymmetry": 0.7}, "Sn1": {"Vzz_1e21_V_per_m2": 3.71, "asymmetry": 0.0, "Vzz_axis": "along c"}, "Sn2": {"Vzz_1e21_V_per_m2": 10.6, "asymmetry": 0.0, "Vzz_axis": "along c"}, "Sn3": {"Vzz_1e21_V_per_m2": -1.55, "asymmetry": 0.64, "Vzz_axis": "at right angles to c"}, "Sn4": {"Vzz_1e21_V_per_m2": -5.94, "asymmetry": 0.44, "Vzz_axis": "at right angles to c"}, "Sn5": {"Vzz_1e21_V_per_m2": -16.9, "asymmetry": 0.9, "Vzz_axis": "at right angles to c"}}}, "structure": {"cell": {"a": 11.625, "c": 17.149}, "sites": [["Y", "4e", 0, 0, 0.3366], ["Y", "8h", 0.175, 0.175, 0], ["Y", "16n", 0, 0.2517, 0.1891], ["Y", "16n", 0, 0.3296, 0.3986], ["Sn", "4d", 0, 0.5, 0.25], ["Sn", "4e", 0, 0, 0.1148], ["Sn", "8h", 0.3721, 0.3721, 0], ["Sn", "8i", 0.3554, 0, 0], ["Sn", "16m", 0.2062, 0.2062, 0.3231]], "relaxed_in": "r²SCAN", "starting_structure": "a calculated one from the Materials Project"}, "ground_state": {"method": "r²SCAN", "program": "dft", "energy_above_hull_meV_per_atom": 5, "magnetic_order": "none"}, "notes_on_the_results": {"notes": ["At Sn3, a coarser mesh of k-points changes the gradient by 9%.", "By Löwdin's projections, Sn2's p orbital along the axis of Vzz holds 1.04 electrons, and the two across it 1.15 each on average; Sn4's p orbital along the axis of Vzz holds 1.12 electrons, and the two across it 1.07 each on average; Sn5's p orbital along the axis of Vzz holds 1.18 electrons, and the two across it 0.99 each on average. These counts move charge from anions to cations, so they compare only between sites with like neighbours, and to about 0.03 electron. In our tests an imbalance of under 0.2 electron followed the gradient poorly.", "At Y1, Y2, Y3 and Y4, a coarser mesh of k-points may change the gradient by up to a quarter, or by 0.04 × 10²¹ V/m² where it is small.", "Where the asymmetry is near 1, Vzz's sign and axis say little."]}, "run_times": {"this_property": ["r²SCAN single point with electric field gradients, 2 runs (42 atoms): 26 s (75 k-points) and 43 s (5×5×5 k-mesh) on 16 vCPUs (AMD EPYC).", "r²SCAN single point (42 atoms, 75 k-points): 62 s on 16 vCPUs (AMD EPYC).", "Together these used 35 vCPU-minutes."]}}